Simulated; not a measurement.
{"formula": "Ca2PdGa3", "space_group": "P6_3/mmc", "property": "electric field gradients and quadrupole couplings", "method": {"name": "r²SCAN", "program": "our DFT code", "known_error": "In our tests on 74 crystals, 83 quadrupole couplings of various elements lay typically 10% from the measured ones, and within 25% four times in five, though small ones can be far off."}, "notes": ["The gradients are for atoms at rest. Vzz is the tensor's principal value of largest size. A coupling is the size of eQVzz/h, for the isotope's tabulated quadrupole moment Q (Stone, IAEA, INDC(NDS)-0833, 2021).", "The gradient at Pd is what is left of large parts that cancel. In our repeats of gradients over 0.3 × 10²¹ V/m² that passed our other checks, our DFT code's and VASP's sizes differed by over a quarter at 3 of 36 sites of Pd and 12 of 55 of Pt."], "caution": "Some of these results are doubtful; see the notes after them.", "structure": {"cell": {"a": 5.54, "c": 8.778}, "sites": [["Ca", "4f", "1/3", "2/3", 0.0581], ["Pd", "2a", 0, 0, 0], ["Ga", "6h", 0.8353, 0.6706, 0.25]], "relaxed_in": "r²SCAN", "starting_structure": "a calculated one from the Alexandria database"}, "values": {"sites": {"Ca": {"Vzz_1e21_V_per_m2": 1.12, "asymmetry": 0.0, "isotope": "43Ca", "quadrupole_coupling_size_MHz": 1.11, "highest_NQR_line_MHz": 0.237}, "Pd": {"Vzz_1e21_V_per_m2": -1.29, "asymmetry": 0.0, "isotope": "105Pd", "quadrupole_coupling_size_MHz": 20.6, "highest_NQR_line_MHz": 6.19}, "Ga": {"Vzz_1e21_V_per_m2": -5.54, "asymmetry": 0.54, "Vzz_axis": "along c", "isotope": "69Ga", "quadrupole_coupling_size_MHz": 22.9, "highest_NQR_line_MHz": 12.0}}}, "ground_state": {"method": "r²SCAN", "program": "our DFT code", "energy_above_hull_meV_per_atom": 24, "magnetic_order": "none"}, "notes_on_the_results": {"notes": ["By Löwdin's projections, Ga's p orbital along the axis of Vzz holds 0.93 electrons, and the two across it 0.73 each on average. These counts move charge from anions to cations, so they compare only between sites with like neighbours, and to about 0.03 electron. In our tests such counts followed large changes of a gradient, but not always those of about 10%.", "At Ca and Pd, a coarser mesh of k-points may change the gradient by up to a quarter, or by 0.04 × 10²¹ V/m² where it is small.", "The remaining notes are on the crystal's structure and ground state.", "The crystal lies 24 meV per atom above another structure of this formula, one from Alexandria in space group Cm."]}, "run_times": {"this_property": ["Our DFT code, r²SCAN single point with electric field gradients (12 atoms, 1,152 k-points): 10 s on 16 vCPUs (AMD EPYC).", "Our DFT code, r²SCAN single point with electric field gradients (12 atoms, 486 k-points): 17 s on 4 vCPUs (AMD EPYC).", "Our DFT code, r²SCAN single point (12 atoms, 486 k-points): 33 s on 4 vCPUs (AMD EPYC).", "Together these used 6.0 vCPU-minutes."]}}